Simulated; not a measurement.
{"formula": "Ba4Ti3O10", "space_group": "Fmm2", "property": "point defect", "of": {"defect": "Nb on Ti's site", "site": ["Ti", "4a", 0, 0, 0.4855]}, "method": {"name": "HSE06 supercell at one k-point, with the atoms held where r²SCAN left them after a search in PBEsol, and corrected for its size", "program": "VASP 6.6.1, with our DFT code for the band gap and the permittivities, and pydefect 0.10.1 for the correction", "known_error": "Twenty donors' levels were 0.13 eV from measured ones on average, but the eight deeper than 0.1 eV were 0.3 off and the worst 1.2."}, "notes": ["Charges from +1 to −1 were calculated, in a supercell of 85 atoms whose images lie 9.0 Å apart. There, at one mean-value k-point, away from Γ, VASP relaxed eleven defect structures with PBEsol, and then, with r²SCAN, the best at each charge that the defect held. A relaxation stops, often at its first step in the second functional, once it is predicted to gain under 4 meV more in the first or 8 meV in the second, and that gain is counted. One that runs out of steps may have up to 50 meV left. The size correction (after Kumagai and Oba) uses a static permittivity of 29 to 44 by axis. Of two sites it is on the one that is lowest at a charge of +1, by 0.12 eV in PBEsol. Its other charges were started only there, and on another site its levels may differ.", "Only the nearest neighbours are listed, so longer bonds may be left out.", "In such a compound of Ti, HSE06's gap may be too wide as well as too narrow, and the levels' depths err with it.", "The remaining notes are on the crystal's structure and ground state.", "The gap in r²SCAN is typically 20 to 30% too narrow, by our tests."], "caution": "Some of these results are doubtful; see the notes after them.", "values": {"host_band_gap_eV": 3.84, "stable_charges": [1, 0], "further_charges_may_be_stable": true, "transition_levels": [{"charges": "+1/0", "above_valence_band_eV": 3.56, "below_conduction_band_eV": 0.28}]}, "structure": {"cell": {"a": 5.701, "b": 29.168, "c": 5.722}, "sites": [["Ba", "8c", 0, 0.0677, 0], ["Ba", "8c", 0, 0.2016, 0.0016], ["Ti", "4a", 0, 0, 0.4855], ["Ti", "8c", 0, 0.1374, 0.4879], ["O", "8c", 0, 0.068, 0.5158], ["O", "8c", 0, 0.2036, 0.5152], ["O", "8d", 0.244, 0, 0.2691], ["O", "16e", 0.2446, 0.1369, 0.2669]], "relaxed_in": "r²SCAN", "starting_structure": "a calculated one from the Materials Project"}, "ground_state": {"method": "r²SCAN", "program": "our DFT code", "energy_above_hull_meV_per_atom": 3, "magnetic_order": "none"}, "notes_on_the_results": {"notes": ["VASP then ran HSE06 on two of the defect's structures and on the perfect cell, with the atoms held. Those are the states that were stable in r²SCAN or might become so, with any other spin that lay lowest in PBEsol but that neither of the two could hold, and the hybrid hasn't tested any other charge. The valence-band top is the perfect cell's highest level, moved by r²SCAN's step from its k-point to the true top, and the gap of 3.8 eV is HSE06's by our DFT code.", "As the Fermi level rises through the gap, the defect's charge goes from +1 to 0. (+1/0) lies 3.56 eV above the valence-band top and 0.28 eV below the conduction-band bottom. No negative state was found to be stable in the gap (but no starting structure put a second electron into the first one's distortion).", "Counting from the valence-band top, the study from r²SCAN's energies, in the same gap, has (+1/0) at 3.61 eV. That study's energy at a charge of 0 isn't plain r²SCAN's, whose self-interaction tends to spread a carrier. The trapped electron's energy is taken from its orbital, as calculated in the same structure without that carrier. Not all of that study's levels are settled.", "At a charge of +1, it has 6 O at 1.95 to 2.11 Å, where Ti had 6 O at 1.86 to 2.18 Å. At a charge of 0, with one unpaired electron and 55% of the atoms' spin on one Ti, it has 6 O at 1.96 to 2.10 Å, where Ti had 6 O at 1.86 to 2.18 Å.", "At a charge of 0, HSE06 leaves a force of 0.9 eV/Å, net of any in the perfect cell, on an atom, so that state might gain up to some tenths of an eV by relaxing.", "Where Nb has a partly filled d or f shell, its levels are less sure, since its structures and spins come from semilocal functionals, and a hybrid too can misplace such a shell. At a charge of −1 the extra electrons spread widely from each of the search's usual starting structures that settled in PBEsol, whose conduction band lies too low. So four distorted starting structures were relaxed again at a k-point where that band lies 0.20 eV higher. None gave a settled structure with those electrons localised in the gap. A DX centre isn't ruled out."]}, "run_times": {"this_property": ["Our DFT code, r²SCAN single point (17 atoms, 40 k-points): 17 s on 4 vCPUs (AMD EPYC).", "Our DFT code, HSE06 single point with band energies (17 atoms, 49 k-points, bands at 4 k-points): 2.2 min on 16 vCPUs (AMD EPYC).", "Our DFT code, r²SCAN single point with band energies (17 atoms, 81 k-points, bands at 4 k-points): 24 s on 4 vCPUs (AMD EPYC).", "Our DFT code, r²SCAN DFPT Γ-point phonons, permittivity and Born charges with their ground state (17 atoms, 60 k-points, further k-points of its own for the field's response): 45 s on 16 vCPUs (AMD EPYC).", "pydefect, finite-size charge corrections, 18 runs: 2 to 6 s each on 4 vCPUs (AMD EPYC), summing to 50 s.", "Its runs, timed or not, include those on the perfect crystal, and the semilocal search for the defect's structures."]}}